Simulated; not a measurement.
{"formula": "CuAlTeS", "space_group": "Cc", "property": "point defect", "of": {"defect": "Te vacancy"}, "method": {"name": "HSE06 supercell at one k-point, with the atoms held where r²SCAN left them after a search in PBEsol, and corrected for its size", "program": "VASP 6.6.1, with our DFT code for the band gap and the permittivities, and pydefect 0.10.1 for the correction", "known_error": "Seven anion vacancies' levels were 0.5 eV from measured ones on average."}, "notes": ["Charges from +2 to −4 were calculated, in a supercell of 48 atoms whose images lie 10.5 Å apart. There, at one mean-value k-point, away from Γ, VASP relaxed 21 defect structures with PBEsol, and then, with r²SCAN, the best at each charge that the defect held. A relaxation stops, often at its first step in the second functional, once it is predicted to gain under 4 meV more in the first or 8 meV in the second, and that gain is counted. One that runs out of steps may have up to 50 meV left. The size correction (after Kumagai and Oba) uses a static permittivity of 9.3 to 9.8 by axis.", "The remaining notes are on the crystal's structure and ground state.", "r²SCAN puts Cu's and Ag's filled d levels too high, so such a compound's gap is typically 0.6 to 1.1 eV too narrow, and can close."], "caution": "Some of these results are doubtful; see the notes after them.", "values": {"host_band_gap_eV": 2.48, "stable_charges": null, "transition_levels": [{"charges": "+2/0", "above_valence_band_eV": 0.55, "below_conduction_band_eV": 1.94}, {"charges": "0/-1", "above_valence_band_eV": 1.56, "below_conduction_band_eV": 0.93}]}, "structure": {"cell": {"a": 8.003, "b": 8.001, "c": 6.83, "beta": 124.73}, "sites": [["Cu", "4a", 0, 0.1511, 0], ["Al", "4a", 0.0449, 0.3941, 0.4986], ["Te", "4a", 0.148, 0.121, 0.7497], ["S", "4a", 0.15, 0.3788, 0.249]], "relaxed_in": "r²SCAN", "starting_structure": "a calculated one from the Open Quantum Materials Database"}, "ground_state": {"method": "r²SCAN", "program": "our DFT code", "energy_above_hull_meV_per_atom": 45, "magnetic_order": "none"}, "notes_on_the_results": {"notes": ["VASP then ran HSE06 on seven of the defect's structures and on the perfect cell, with the atoms held. Those are the states that were stable in r²SCAN or might become so, and the hybrid hasn't tested any other charge. The valence-band top is the perfect cell's highest level, moved by r²SCAN's step from its k-point to the true top, and the gap of 2.5 eV is HSE06's by our DFT code. These values leave out spin–orbit coupling, which narrows the ground state's gap by 0.02 eV.", "The study in r²SCAN has these doubts. The closed shell at a charge of −2 came out unstable beside a stable open one, from whose structure it wasn't started. So a lower form or spin of it may have been missed, and its energy and levels aren't settled. A charge more negative than −2 would be unusual for this defect, and isn't counted. Whether a charge more negative than −2 is stable isn't known, since that turns on an energy that this method can't give. The hybrid ran only on its structures, so a level beside a charge of −2 and −3 isn't settled here either.", "As the Fermi level rises through the gap, the defect's charge seems to go from +2 to 0, then −1, then −3, then −4. (+2/0) lies 0.55 eV above the valence-band top and 1.94 eV below the conduction-band bottom. It takes more than one electron at once (negative U), and there the charge +1 lies 0.66 eV higher. (0/−1) lies 1.56 eV above the valence-band top and 0.93 eV below the conduction-band bottom. (−1/−3) isn't settled, and came out 2.10 eV above the valence-band top and 0.38 eV below the conduction-band bottom. It takes more than one electron at once (negative U), and there the charge −2 lies 0.13 eV higher. (−3/−4) isn't settled, and came out 2.31 eV above the valence-band top and 0.17 eV below the conduction-band bottom.", "Counting from the valence-band top, the study from r²SCAN's energies, in the same gap, has (+2/0) at 0.66 eV; (0/−1) at 1.22 eV; (−1/−3) at 2.09 eV; (−3/−4) at 2.35 eV. Not all of that study's levels are settled.", "At a charge of +2, one Al atom nearby moves 1.1 Å away from the site, and then has 2 S at 2.25 Å, 1 Te at 2.59 Å and 1 Cu at 2.63 Å, while one other Al atom moves 1.1 Å away from the site. At a charge of 0, its 2 nearest Cu (at first 2.59 Å away) move about 0.45 Å outwards, and its 2 nearest Al (at first 2.61 Å away) move about 0.5 Å inwards. At a charge of −1, with one unpaired electron and 65% of the atoms' spin on two Cu, two Al and one Te, one Cu atom nearby moves 2.2 Å, into the empty site, and then has 1 Cu at 2.43 Å and 2 Al at 2.43 to 2.46 Å, while one other Cu atom moves 1.5 Å. At a charge of −3, with one unpaired electron and 61% of the atoms' spin on one Cu, two Al and one Te, one Cu atom nearby moves 2.4 Å, into the empty site, and then has 1 Cu at 2.31 Å and 3 Al at 2.37 to 2.56 Å. At a charge of −4, one Cu atom nearby moves 2.5 Å, into the empty site, and then has 1 Cu at 2.27 Å and 3 Al at 2.29 to 2.44 Å, while one other Cu atom moves 1.3 Å.", "That near the conduction-band bottom, and at so high a charge, (−3/−4) may not lie in the gap at all, given the error of the correction for the cell's size. At a charge of −3 or −4 the defect has more electrons than its kind usually holds. The extra electrons may be trapped on the host's atoms beside it, and no run shows whether they would be lower if trapped far away.", "At a charge of −1, −3 and −4 it has in effect become Cu on Te's site beside a vacancy of Cu. No barrier to that change was calculated, so a plain vacancy may persist, with other levels. Only the nearest neighbours are listed, so longer bonds may be left out.", "HSE06 often makes so wide a gap too narrow, by a few tenths of an eV or, in the widest, by over 2 eV, so levels may lie further from one edge or both than is given, and one just inside the true gap may be missed."]}, "run_times": {"this_property": ["Our DFT code, r²SCAN single point (8 atoms, 60 k-points): 6 s on 4 vCPUs (AMD EPYC 9R45).", "Our DFT code, HSE06 single point with band energies (8 atoms, 60 k-points, bands at 2 k-points): 96 s on 16 vCPUs (Intel Xeon).", "Our DFT code, r²SCAN single point with band energies (8 atoms, 5×5×5 k-mesh, bands at 4 k-points): 8 s on 4 vCPUs (AMD EPYC 9R45).", "Our DFT code, r²SCAN DFPT Γ-point phonons, permittivity and Born charges with their ground state (8 atoms, 80 k-points, 288-point k-mesh for the density and further k-points of its own for the field's response): 86 s on 16 vCPUs (AMD EPYC).", "pydefect, finite-size charge corrections, 28 runs: 2 to 3 s each on 4 vCPUs (AMD EPYC), summing to 67 s.", "Its runs, timed or not, include those on the perfect crystal, and the semilocal search for the defect's structures."]}}